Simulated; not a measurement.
{"formula": "Sc2BC2", "space_group": "I4/mmm", "property": "orbital make-up of the electronic states", "method": {"name": "r²SCAN, with Löwdin's projections of the states", "program": "our DFT code", "known_error": "In our tests on 61 crystals, our DFT code and VASP agreed within 0.05 eV on a centre and 1 point on a share nine times in ten, but another choice of orbitals often changes a share by 10 to 60% of itself, and typically moves a centre by 0.1 eV, or by 0.3 for an early metal's d and 0.7 for a metal's p."}, "notes": ["Our DFT code projects the states on free atoms' orbitals, made orthogonal by Löwdin's method, and our own script averages over energy, so counts and shares are approximate.", "A shell's centre is the mean energy of the middle 80% of its filled states, over all its element's atoms, and its marks are the means around their 10% and 90% points. Its count includes its share of the bonds, so a formally empty shell has one too.", "Energies are from the Fermi level, and states are counted down to −17 eV. A shell may have gaps between its marks, so its centre is a mean and needn't be a level. Weight in a distant band can pull a mark far out, and the centre too.", "Densities of states are of both spins, and are converged to about 5%, except beside narrow peaks and in dips. Those at the Fermi level are averaged over about 0.1 eV, so beside a steep edge they take in its tail.", "The rest of the states lies in shells that aren't named, such as most elements' outer s, or in no orbital, as between the atoms. Most metals' empty p shells aren't projected on, so their neighbours' counts and shares take in part of that weight.", "The d shell of Sc is wide enough to take in part of the neighbours' states, so its weight in the filled states and at the Fermi level can be too high."], "structure": {"cell": {"a": 3.334, "c": 10.655}, "sites": [["Sc", "4e", 0, 0, 0.3476], ["B", "2a", 0, 0, 0], ["C", "4e", 0, 0, 0.1386]], "relaxed_in": "r²SCAN", "starting_structure": "a calculated one from the Materials Project"}, "values": {"filled_shells": {"Sc 3d": {"electrons_per_atom": 1.7, "centre_eV": -2.93, "lower_mark_eV": null, "upper_mark_eV": -0.3}, "B 2p": {"electrons_per_atom": 2.4, "centre_eV": null, "lower_mark_eV": null, "upper_mark_eV": -1.9}, "C 2p": {"electrons_per_atom": 3.5, "centre_eV": -3.5, "lower_mark_eV": -5.8, "upper_mark_eV": -1.5}}, "states_at_the_fermi_level_per_eV_per_atom": 0.35, "mean_states_per_eV_per_atom_in_ranges_from_the_fermi_level": {"−1.5 to 0 eV": 0.23, "−0.3 to 0 eV": 0.39, "0 to 0.3 eV": 0.31, "0 to 1.5 eV": 0.27}, "shares_at_the_fermi_level_percent": {"Sc 3d": 64, "B 2p": 16, "C 2p": 15, "the rest": 4}, "states_at_the_fermi_level_per_eV_per_atom_of_its_element": {"Sc 3d": 0.55, "B 2p": 0.29, "C 2p": 0.13}}, "ground_state": {"method": "r²SCAN", "program": "our DFT code", "energy_above_hull_meV_per_atom": 0, "magnetic_order": "none"}, "notes_on_the_results": {"notes": ["Part of B 2p lies far down, among the s bands, which pull its lower mark down to −11.7 eV, and can pull its centre too, which comes out at −5.88 eV, so neither is given as a value.", "Part of Sc 3d lies far down, among the s bands, which pull its lower mark down to −8.3 eV, so that isn't given as a value.", "Within 1.5 eV of the Fermi level the density of states, per eV and atom and averaged over about 0.1 eV, is highest (0.44) at −0.30 eV. It stays above half of that from −0.53 to +0.62 eV. Within 1.5 eV of the Fermi level it is lowest (0.13) at −1.05 eV."]}, "run_times": {"this_property": ["Our DFT code, r²SCAN single point with density of states (5 atoms, 11×11×11 k-mesh, 21×21×21 k-mesh for the density of states): 6 s on 16 vCPUs (AMD EPYC)."]}}